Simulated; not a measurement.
{"formula": "LiNiAlF6", "space_group": "P4_2nm", "property": "relaxed structure and formation energy", "method": {"name": "r²SCAN+U (U = 2.4 eV on Ni)", "program": "dft", "known_error": "On oxides and halides with a U in our tests, it missed measured formation enthalpies by 0.03 eV per atom and volumes by 1% on average. Its competing phases and elements may have used any of our builds. Put on one zero, their energies agreed within 0.13 meV per atom in nine of ten, but about one magnetic run in fifty ended in another state."}, "notes": ["A learned potential took the relaxation's first steps, and DFT finished it. No distortion of lower symmetry was looked for, except any that an order of spins or orbitals brings, so the crystal may be unstable against one.", "The hull is built from a list of measured and predicted phases of these elements, in the same method. Most of those were relaxed by a learned potential and then loosely by DFT, which in a few left the potential's cell as it was.", "The energies of the metals with a U, and of O₂, F₂ and Cl₂, each have a shift that is fitted to measured formation enthalpies.", "In our tests on fluorides of Cr and Co, the method favoured the metal's higher valence by about 0.2 eV per metal atom, which bears on the energy above the hull.", "A label such as F1 counts that element's sites, in the structure's order.", "The formation energy is relative to bcc Li, Ni's fitted energy, fcc Al and F₂'s fitted energy.", "Our list of phases has no other structure of this formula, so none was compared.", "Its gap is called direct or indirect in the zone of the magnetic cell, which is twice as large as the crystal's primitive cell and folds its bands.", "In our tests on five chlorides and bromides, the gap in r²SCAN with a U was up to 1.5 eV too narrow. We have tested no fluoride, whose gap may be several eV too narrow.", "r²SCAN+U can choose the wrong magnetic order, or give one to a crystal that really has none."], "structure": {"cell": {"a": 4.542, "c": 8.787}, "sites": [["Li", "2a", 0, 0, 0], ["Ni", "2a", 0, 0, 0.3287], ["Al", "2a", 0, 0, 0.6656], ["F", "4c", 0.19, 0.19, 0.5124], ["F", "4c", 0.1898, 0.1898, 0.8177], ["F", "4c", 0.217, 0.217, 0.1649]], "relaxed_in": "r²SCAN+U (U = 2.4 eV on Ni)", "before_relaxation": {"source": "a calculated one from the Alexandria database", "space_group": "P4_2nm", "cell": {"a": 4.604, "c": 8.919}, "sites": [["Li", "2a", 0, 0, 0], ["Ni", "2a", 0, 0, 0.3287], ["Al", "2a", 0, 0, 0.6654], ["F", "4c", 0.1885, 0.1885, 0.5122], ["F", "4c", 0.1901, 0.1901, 0.8167], ["F", "4c", 0.2173, 0.2173, 0.1661]]}}, "values": {"formation_energy_eV_per_atom": -3.216, "energy_above_hull_meV_per_atom": 0, "band_gap_eV": 5.5, "gap_is_direct": true, "least_direct_gap_eV": 5.5, "density_g_per_cm3": 3.78, "volume_Å3_per_atom": 10.07, "magnetic_order": "antiferromagnetic", "kind_of_order_is_decided_in_this_method": true, "net_moment_μB_per_formula_unit": 0.0, "dimensions_of_bonding": 3, "is_polar": true, "nearest_neighbours_Å": {"Al–F": 1.81, "Li–F": 1.99, "Ni–F": 1.99}, "neighbours": {"Li": "6 F (2 at 1.99 and 4 at 2.01 Å) [LiF₆ octahedron, angles 75 to 99°]", "Ni": "6 F (2 at 1.99, 2 at 2.00 and 2 at 2.02 Å) [NiF₆ octahedron, angles 74 to 99°]", "Al": "6 F (2 at 1.81 and 4 at 1.82 Å) [AlF₆ octahedron, angles 84 to 95°]", "F1": "1 Al at 1.82 Å, 1 Li at 1.99 Å and 1 Ni at 2.02 Å", "F2": "1 Al at 1.81 Å, 1 Ni at 1.99 Å and 1 Li at 2.01 Å", "F3": "1 Al at 1.82 Å, 1 Ni at 2.00 Å and 1 Li at 2.01 Å"}, "shortest_distances_of_other_pairs_Å": {"Li–Ni": 2.89, "Li–Al": 2.94, "Ni–Al": 2.96}, "lowest_mixture_of_other_formulas": [{"formula": "Li3AlF6", "space_group": "C2/c", "share_of_atoms": 0.37, "formation_energy_eV_per_atom": -3.488, "structure_is_from": "the Materials Project"}, {"formula": "NiF2", "space_group": "P4_2/mnm", "share_of_atoms": 0.333, "formation_energy_eV_per_atom": -2.309, "structure_is_from": "the Materials Project"}, {"formula": "AlF3", "space_group": "R-3c", "share_of_atoms": 0.296, "formation_energy_eV_per_atom": -3.886, "structure_is_from": "the Materials Project"}], "energy_above_that_mixture_meV_per_atom": -3}, "notes_on_the_results": {"notes": ["The lowest orders that were compared lie within 1 meV per magnetic atom of each other, so in this method the crystal would order only below about 10 K, if at all, unless other pairs of spins couple more strongly.", "Through its 6 F, Li shares edges with 1 Ni and 1 Al, and corners with 4 Ni and 4 Al. Through its 6 F, Ni shares edges with 1 Li and 1 Al, and corners with 4 Li and 4 Al. Through its 6 F, Al shares edges with 1 Li and 1 Ni, and corners with 4 Li and 4 Ni.", "The relaxed crystal is itself among the listed phases, one from Alexandria.", "Occupations of the d shells' natural orbitals, out of 1 for each spin, with U = 2.4 eV on Ni: Ni, majority 1.00 × 5 and minority 1.00 × 3, 0.10 × 2."]}, "run_times": {"relaxation_and_ground_state": ["The learned potential PET-OMat, first guess at the structure, which DFT may not use (18 atoms): 8 s on 4 vCPUs (AMD EPYC).", "r²SCAN+U single point, 12 runs: from 7 s (18 atoms, 75 k-points, spin-polarised) to 42 s (18 atoms, 192 k-points, spin-polarised) on 4 vCPUs, summing to 4.3 min.", "r²SCAN+U single point, 3 runs (spin-polarised): from 9 s (18 atoms, 192 k-points) to 62 s (36 atoms, 96 k-points) on 16 vCPUs, summing to 90 s.", "r²SCAN+U relaxation (18 atoms, 75 k-points, spin-polarised, 5 steps): 16 s on 16 vCPUs (Intel Xeon).", "r²SCAN+U single point with band energies, 2 runs (36 atoms, 96 k-points, spin-polarised): 43 s (bands at 49 k-points) and 87 s (bands at 71 k-points) on 16 vCPUs.", "Together these used 81 vCPU-minutes."]}}